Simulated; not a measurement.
{"material": "Pnma SrRuO₃(100) on Im-3m Mo(110)", "family": "joints between two conductors", "design": {"substrate": "Mo", "film": "SrRuO3", "fit": 1}, "method": "One abrupt interface between two stoichiometric slabs in vacuum, at 0 K, with the film strained to the substrate. Indices are on the axes of each space group's standard setting. Each crystal was relaxed beforehand in r²SCAN+rVV10 in VASP. The learned potential PET-MAD ranked its faces and endings, and with D3 chose the arrangement, and but for magnetic metals and some other magnets set the film's thinning and inner displacements and each slab's far face, which DFT holds as they are. r²SCAN+rVV10 in our DFT code (PAW, 480 eV, dipole correction) relaxed up to 6 Å on each side of the interface, and the same atoms of each slab alone, for up to three pairs of endings. The values are those of the pair with the highest work of separation less the cost of its two cuts, which is the potential's less what the bare slabs gain in DFT.", "check_against_measurements": {"summary": "The works were compared with published values for 30 pairs. The 6 pairs of solid elements, whose values rest on estimated surface energies, were 0.27 J/m² off (root mean square), but the 24 of a metal on a carbide, nitride or boride, mostly measured as liquid drops and then raised by 28% (the median by which the solid metals' calculated surface energies exceed their liquids' measured surface tensions), were 1.3 J/m² too high on average, and their differences hardly beat predicting none (1.15 against 1.26 J/m²). The work functions of 41 faces, nearly all of elements, were 0.31 eV off, and 0.11 eV too low on average. Works between other compounds, and the distance, are unchecked. About a fifth of the library was added after this comparison: most of its magnets, ordered alloys and semimetals, every crystal of over 24 atoms, and those with Pr, Nd or a noble gas.", "properties": {"work of separation": {"bar": "missed, with an error in a change of 1.18 J/m², against a bar of 0.45 and 1.44 for predicting no change", "least_change_taken_as_resolved": "1.45 J/m²"}, "contact potential": {"bar": "missed, with an error in a change of 0.41 eV, against a bar of 0.30 and 0.82 for predicting no change", "least_change_taken_as_resolved": "0.45 eV"}}}, "warnings": ["Nothing tests how far the two crystals would react in time, or whether this interface could be grown. Other faces, endings or oxygen contents can give very different values."], "substrate": {"formula": "Mo", "space_group": "Im-3m", "lattice_lengths_A": [3.149, 3.149, 3.149], "face": "(110)", "cells_in_the_ending": 1, "outer_planes_before_relaxing": "Mo, Mo at 2.2 Å", "bare_work_function_eV": 4.68}, "film": {"formula": "SrRuO3", "space_group": "Pnma", "lattice_lengths_A": [5.531, 7.848, 5.568], "face": "(100)", "cells_in_the_ending": 1, "outer_planes_before_relaxing": "O₂, Sr₂Ru₂O₂ at 1.2 Å, O₂ at 2.4 Å, O₂ at 2.8 Å", "on_the_relaxed_bare_face": "each element's outermost atom lies at a depth of 0.0 Å for O, 0.9 Å for Sr and 1.0 Å for Ru", "note": "The lattice lengths are the unstrained crystal's, and the bare levels the strained film's.", "bare_work_function_eV": 5.01}, "fit": "1 cell of SrRuO₃(100) on 6 of Mo(110), with [001] along [1-1-1], in 42.1 Å² and 86 atoms; the film is strained by −1.7% and −2.1% in the plane and +2.1% along its normal", "values": {"work_of_separation_J_per_m2": 3.57, "shortest_distance_across_A": 1.97, "contact_potential_eV": 0.34}, "standard_errors": {}, "definitions": {"work_of_separation_J_per_m2": "The energy to part the interface into two relaxed slabs, with the film still strained.", "shortest_distance_across_A": "The shortest distance between an atom of the substrate and one of the film.", "contact_potential_eV": "The film's work function less the substrate's, on the bare faces that join."}, "search": ["the learned potential PET-MAD, with D3's dispersion, relaxed 32 placings of 3 pairs of endings, and has a work of separation of 3.44 J/m² for this one", "SrRuO₃ ends, before relaxing and in one cell of its face, in O₂, Sr₂Ru₂O₂ at 1.2 Å, O₂ at 2.4 Å, O₂ at 2.8 Å", "in the search, ferromagnetic SrRuO₃ kept its bulk's structure throughout"], "other_endings": ["in the same DFT with SrRuO₃ ending in O, O at 0.3 Å, Sr₂Ru₂O₂ at 1.5 Å, O₂ at 2.8 Å (the cut goes through a plane of O₂, and leaves it partly filled, with O), which ranks 0.20 J/m² behind: contact potential +0.26 eV and work of separation 3.35 J/m², with a bare work function of 4.94 eV for SrRuO₃ and O–Mo nearest across (its joined cell's furthest atom, of O, moved 0.56 Å)", "in the same DFT with SrRuO₃ ending in SrRu₂O₂, O₂ at 1.2 Å, O₂ at 1.6 Å, Sr₂Ru₂O₂ at 2.8 Å (the cut goes through a plane of Sr₂Ru₂O₂, and leaves it partly filled, with SrRu₂O₂), which ranks 0.66 J/m² behind: contact potential −1.38 eV and work of separation 3.37 J/m², with a bare work function of 3.30 eV for SrRuO₃ and O–Mo nearest across (its joined cell's furthest atom, of O, moved 0.68 Å)"], "bonding": "shortest distance across 1.97 Å (O–Mo, the film's atom first); contacts within 1.17 times their covalent radii and 0.7 Å of both atoms' shortest: O–Mo 14.3 per nm² at 1.97–2.26 Å, Ru–Mo 4.8 per nm² at 2.57–2.89 Å, Sr–Mo 2.4 per nm² at 3.42 Å", "structure": {"cell_A": [[-5.454, 0.0, 0.0], [0.0, -7.713, 0.0], [0.0, 0.0, 40.32]], "symbols": "Mo Mo Mo Mo Mo Mo Mo Mo Mo Mo Mo Mo Mo Mo Mo Mo Mo Mo Mo Mo Mo Mo Mo Mo Mo Mo Mo Mo Mo Mo Mo Mo Mo Mo Mo Mo O O Sr O Ru Ru O Sr O O O O Sr O Ru Ru O Sr O O O O Sr O Ru Ru O Sr O O O O Sr O Ru Ru O Sr O O O O Sr O Ru Ru O Sr O O", "substrate_atoms": 36, "positions_from_the_learned_potential_A": [[-2.73, -3.85, 7.04], [-3.64, -5.14, 9.16], [-2.73, -3.86, 11.38], [-3.64, -5.14, 13.6], [-2.74, -3.85, 15.84], [-3.7, -5.2, 17.85], [-3.64, -1.28, 7.04], [-4.54, -2.57, 9.16], [-3.64, -1.29, 11.38], [-4.55, -2.58, 13.6], [-3.67, -1.26, 15.85], [-4.46, -2.63, 18.25], [-0.0, -3.85, 7.04], [-0.91, -5.14, 9.16], [0.0, -3.86, 11.38], [-0.92, -5.14, 13.59], [-0.01, -3.84, 15.85], [-0.78, -5.16, 17.98], [-0.91, -1.28, 7.04], [-1.82, -2.57, 9.16], [-0.91, -1.29, 11.38], [-1.83, -2.57, 13.61], [-0.89, -1.3, 15.86], [-1.95, -2.63, 17.96], [-1.82, -6.42, 7.04], [-2.73, -0.0, 9.16], [-1.82, -6.43, 11.38], [-2.72, -0.01, 13.6], [-1.79, -6.45, 15.82], [-2.8, -0.05, 17.96], [-4.55, -6.42, 7.04], [-0.0, -0.0, 9.16], [-4.54, -6.43, 11.38], [-0.0, -0.02, 13.58], [-4.54, -6.43, 15.77], [-0.02, -0.01, 18.05], [-3.76, -0.16, 33.28], [-3.76, -4.46, 33.28], [-2.53, -2.31, 32.16], [-0.13, -6.16, 32.06], [-5.28, -4.23, 32.04], [-5.28, -0.38, 32.04], [-4.98, -2.31, 32.02], [-2.57, -6.16, 31.91], [-1.35, -0.6, 30.79], [-1.35, -4.01, 30.79], [-4.07, -0.16, 30.46], [-4.07, -4.46, 30.46], [-5.3, -2.31, 29.34], [-2.25, -6.16, 29.24], [-2.55, -4.23, 29.21], [-2.55, -0.38, 29.21], [-2.85, -2.31, 29.19], [-5.26, -6.16, 29.09], [-1.03, -0.6, 27.97], [-1.03, -4.01, 27.97], [-3.76, -0.16, 27.64], [-3.76, -4.46, 27.64], [-2.53, -2.31, 26.52], [-0.13, -6.16, 26.41], [-5.28, -4.23, 26.39], [-5.28, -0.38, 26.39], [-4.98, -2.31, 26.37], [-2.57, -6.16, 26.27], [-1.35, -0.6, 25.14], [-1.35, -4.01, 25.14], [-4.07, -0.16, 24.81], [-4.07, -4.46, 24.81], [-5.3, -2.31, 23.69], [-2.25, -6.16, 23.59], [-2.55, -4.23, 23.57], [-2.55, -0.38, 23.57], [-2.85, -2.31, 23.55], [-5.26, -6.16, 23.44], [-1.03, -0.6, 22.32], [-1.03, -4.01, 22.32], [-3.76, -0.16, 21.99], [-3.76, -4.46, 21.99], [-2.53, -2.31, 20.87], [-0.13, -6.16, 20.77], [-5.28, -4.23, 20.75], [-5.28, -0.38, 20.75], [-4.98, -2.31, 20.72], [-2.57, -6.16, 20.62], [-1.35, -0.6, 19.5], [-1.35, -4.01, 19.5]], "relaxed_positions_A": [[-2.73, -3.85, 7.04], [-3.64, -5.14, 9.16], [-2.73, -3.86, 11.38], [-3.65, -5.13, 13.6], [-2.76, -3.87, 15.83], [-3.66, -5.17, 17.99], [-3.64, -1.28, 7.04], [-4.54, -2.57, 9.16], [-3.64, -1.29, 11.38], [-4.55, -2.57, 13.61], [-3.66, -1.27, 15.85], [-4.43, -2.62, 18.25], [-0.0, -3.85, 7.04], [-0.91, -5.14, 9.16], [0.0, -3.86, 11.38], [-0.92, -5.14, 13.6], [-0.02, -3.85, 15.86], [-0.83, -5.15, 17.98], [-0.91, -1.28, 7.04], [-1.82, -2.57, 9.16], [-0.91, -1.29, 11.38], [-1.82, -2.57, 13.61], [-0.91, -1.3, 15.86], [-1.92, -2.53, 18.0], [-1.82, -6.42, 7.04], [-2.73, -0.0, 9.16], [-1.82, -6.43, 11.38], [-2.72, -0.01, 13.61], [-1.82, -6.44, 15.8], [-2.84, 0.04, 18.01], [-4.55, -6.42, 7.04], [0.0, -0.0, 9.16], [-4.54, -6.43, 11.38], [-0.0, -0.0, 13.59], [-4.55, -6.42, 15.79], [-0.02, 0.03, 18.03], [-3.78, -0.16, 33.28], [-3.78, -4.46, 33.28], [-2.55, -2.31, 32.16], [-0.15, -6.17, 32.06], [-5.3, -4.24, 32.04], [-5.3, -0.38, 32.04], [-5.0, -2.31, 32.02], [-2.59, -6.17, 31.91], [-1.37, -0.6, 30.79], [-1.37, -4.02, 30.79], [-4.09, -0.16, 30.46], [-4.09, -4.46, 30.46], [-5.32, -2.31, 29.34], [-2.27, -6.17, 29.23], [-2.57, -4.24, 29.21], [-2.57, -0.38, 29.21], [-2.87, -2.31, 29.19], [-5.28, -6.17, 29.09], [-1.05, -0.6, 27.97], [-1.05, -4.02, 27.97], [-3.78, -0.16, 27.64], [-3.78, -4.46, 27.64], [-2.55, -2.31, 26.52], [-0.15, -6.17, 26.41], [-5.3, -4.24, 26.39], [-5.3, -0.38, 26.39], [-5.0, -2.31, 26.37], [-2.59, -6.17, 26.26], [-1.39, -0.59, 25.16], [-1.4, -4.04, 25.18], [-4.1, -0.16, 24.81], [-4.11, -4.46, 24.82], [-5.31, -2.32, 23.74], [-2.3, -6.17, 23.56], [-2.55, -4.23, 23.59], [-2.55, -0.39, 23.59], [-2.85, -2.31, 23.65], [-5.23, -6.15, 23.38], [-1.0, -0.61, 22.34], [-1.05, -4.03, 22.38], [-3.7, -0.29, 21.91], [-3.76, -4.31, 21.93], [-2.42, -2.32, 21.15], [0.0, -6.17, 20.89], [-5.11, -4.32, 20.34], [-5.16, -0.37, 20.54], [-4.81, -2.33, 20.16], [-2.41, -6.13, 21.02], [-1.44, -0.78, 19.35], [-1.51, -4.04, 19.51]], "largest_force_eV_per_A": 0.064}, "run_times": ["structure search with the learned potential PET-MAD and D3 (86 atoms): 137 s on 16 vCPUs (AMD EPYC).", "r²SCAN+rVV10 relaxation of a slab in our DFT code, 7 runs (36 to 86 atoms): 18 to 1,508 s each on 16 vCPUs (AMD EPYC, Intel Xeon).", "r²SCAN+rVV10 single point of a slab in our DFT code, 7 runs (36 to 86 atoms): 16 to 1,007 s each on 16 vCPUs (AMD EPYC, Intel Xeon).", "r²SCAN+rVV10 relaxation of a slab in our DFT code (50 atoms): 1,430 s on 16 vCPUs (Intel Xeon)."]}